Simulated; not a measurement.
{"formula": "YScO2Se", "space_group": "P2_1/m", "property": "point defect", "of": {"defect": "Mn on Sc's site"}, "method": {"name": "r²SCAN supercell at one k-point, searched from several starting structures in PBEsol, relaxed in VASP, given its energies by single points in our DFT code, corrected for its size, and set against HSE06's band edges", "program": "VASP 6.6.1 for the supercells' structures, with our DFT code for their energies, our DFT code for the band edges and the permittivity, and pydefect 0.10.1 for the correction", "known_error": "Twenty-nine levels of Ti to Cu, nearly all in tetrahedral semiconductors, were 0.2 eV from measured ones on average, but both in gaps of over 3.5 eV were 0.8 too high; formation energies were 0.5 eV off for Schottky and Frenkel pairs, nearly all in halides, and a like calculation of neutral oxygen vacancies was 0.8 eV off. All those tests but the oxygen vacancies' had VASP's energies for the supercells, and not our DFT code's. The cells weren't relaxed again in our DFT code, which would usually change the energies only slightly. A capture's relaxation and emission peak are more sensitive to that."}, "notes": ["Charges from +4 to −2 were calculated, in a supercell of 60 atoms whose images lie 10.1 Å apart. There, at one mean-value k-point, away from Γ, VASP relaxed 43 defect structures with PBEsol, and then, with r²SCAN, the best at each charge that the defect held. A relaxation stops, often at its first step in the second functional, once it is predicted to gain under 4 meV more in the first or 8 meV in the second, and that gain is counted. One that runs out of steps may have up to 50 meV left. The size correction (after Kumagai and Oba) uses a static permittivity of 11 to 21 by axis.", "Where Mn has a partly filled d or f shell, its levels are less sure, since r²SCAN misplaces such a shell.", "The remaining notes are on the crystal's structure and ground state.", "The gap in r²SCAN is typically 20 to 30% too narrow, by our tests."], "caution": "Some of these results are doubtful; see the notes after them.", "values": {"host_band_gap_eV": 3.25, "stable_charges": [1, 0, -1], "transition_levels": [{"charges": "+1/0", "above_valence_band_eV": 0.06, "below_conduction_band_eV": 3.19}, {"charges": "0/-1", "above_valence_band_eV": 1.21, "below_conduction_band_eV": 2.04}], "formation_energy_with_fermi_level_at_valence_band_top_eV": {"+4": null, "+3": 2.0, "+1": 1.35, "0": 1.41, "-1": 2.61}, "formation_energy_with_fermi_level_in_mid_gap_eV": 0.99, "growth_for_these_energies": {"favours_the_defect": "most", "chemical_potentials_from_elements_at_0_K_eV": {"Mn": -1.74, "Sc": -4.84}, "in_equilibrium_with": ["solid Sc₂O₃ from the Materials Project", "solid Y₂Se₃ from the Materials Project", "solid Y₂O₂Se from the Materials Project", "solid MnSe from the Materials Project", "solid MnSe₂ (structure by analogy)"]}, "unpaired_electrons": {"+1": 3, "0": 4, "-1": 5}, "capture_of_a_carrier": {"charge_before": 0, "captures": "electron", "zero_phonon_line_eV": 2.04, "relaxation_energy_eV": null, "mean_phonon_energy_meV": null, "huang_rhys_factor": null, "classical_barrier_to_nonradiative_capture_eV": null, "emission_peak_if_radiative_eV": null, "emission_width_at_300_K_eV": null}}, "structure": {"cell": {"a": 6.378, "b": 3.935, "c": 7.322, "beta": 110.66}, "sites": [["Y", "2e", 0.1879, 0.25, 0.4343], ["Sc", "2e", 0.1562, 0.25, 0.9269], ["O", "2e", 0.9691, 0.25, 0.1038], ["O", "2e", 0.9861, 0.25, 0.6333], ["Se", "2e", 0.5328, 0.25, 0.2551]], "relaxed_in": "r²SCAN", "starting_structure": "a calculated one from the Alexandria database"}, "ground_state": {"method": "r²SCAN", "program": "our DFT code", "energy_above_hull_meV_per_atom": 5, "magnetic_order": "none"}, "notes_on_the_results": {"notes": ["Aligned by the mean electrostatic potential, HSE06's valence-band top lies 0.29 eV below r²SCAN's, and its conduction-band bottom 0.25 eV above r²SCAN's, whose gap is 2.70 eV with the supercell's settings. Unless it is said below, a deep level stays put while those edges move, so its depth changes by that edge's shift.", "The formation energies and levels are from single points in our DFT code with r²SCAN, at the same k-point, on the structures that VASP relaxed: the perfect cell's and the defect's at charges of +4, +3, +2, +1, 0, −1 and −2. The elements' energies are our DFT code's too, as the chemical potentials are. The structures, the spins, the orbitals that decide which states count and the relaxation that follows a capture are VASP's. So are r²SCAN's own gap and band edges above.", "At a charge of +1, with three unpaired electrons and 92% of the atoms' spin on one Mn, it has 4 O at 1.84 to 1.92 Å and 1 Se at 2.52 Å, where Sc had 4 O at 2.04 to 2.11 Å and 1 Se at 2.73 Å, and lies 0.4 Å off the site. At a charge of 0, with four unpaired electrons and 95% of the atoms' spin on one Mn, it has 4 O at 1.89 to 1.92 Å, where Sc had 4 O at 2.04 to 2.11 Å and 1 Se at 2.73 Å (of which 1 Se is now 2.93 Å away), and lies 0.4 Å off the site. At a charge of −1, with five unpaired electrons and 95% of the atoms' spin on one Mn, it has 4 O at 2.11 to 2.18 Å and 1 Se at 2.63 Å, where Sc had 4 O at 2.04 to 2.11 Å and 1 Se at 2.73 Å.", "These energies put the crystal 5 meV per atom above its competing phases of other formulas, which is within the functional's error, so it is taken as level with them, which narrows the chemical potentials' range or fixes them.", "At a charge of 0 the defect can capture an electron from the conduction-band bottom, which frees 2.04 eV. The energy that the atoms then give to phonons is uncertain, since before they move the captured carrier may lie partly in a band, so it isn't given, and nor is what follows from it. Any error in HSE06's gap passes into these energies. Transitions within Mn's own d or f shells weren't calculated.", "With the Fermi level at the valence-band top, the formation energy is 3.44 eV at a charge of +2 and 7.58 eV at −2. By these runs those charges are never stable, and in a larger cell the defect may not keep them.", "O₂ is taken as no richer than at 1000 K and 1 bar, and all else is at 0 K. With the Fermi level less than 0.63 eV below the conduction-band bottom its energy is below zero, so it would form until it had pushed the Fermi level back.", "At a charge of +4 and +3, where it isn't stable, the last carriers may be the band's own, which only so small a cell holds near the defect. The size correction reaches 1.6 eV, so the energy at a charge of +4 is less sure. The level (+1/0) lies inside r²SCAN's own valence band, and would leave the gap if it moved with that edge to HSE06's. The level (+1/0) lies so near the valence-band top that the charge +1 may not be stable. Only the nearest neighbours are listed, so longer bonds may be left out. HSE06 often makes so wide a gap too narrow, by a few tenths of an eV or, in the widest, by over 2 eV, so levels may lie further from one edge or both than is given, and one just inside the true gap may be missed. The edges' error also passes into the formation energies of charged states, and of those with a shallow or localised carrier.", "At one or more charges, the potentials at the distant atoms, on which the correction for the supercell's size is aligned, disagree among themselves. So that correction is unusually uncertain there, and the values that it's likeliest to spoil aren't given."]}, "run_times": {"this_property": ["Our DFT code, r²SCAN single point (10 atoms, 54 k-points): 9 s on 4 vCPUs (AMD EPYC).", "Our DFT code, HSE06 single point with band energies (10 atoms, 54 k-points, bands at 3 k-points): 46 s on 16 vCPUs (AMD EPYC).", "Our DFT code, r²SCAN single point with band energies (10 atoms, 120 k-points, bands at 4 k-points): 12 s on 4 vCPUs (AMD EPYC).", "Our DFT code, r²SCAN DFPT Γ-point phonons, permittivity and Born charges with their ground state (10 atoms, 54 k-points, further k-points of its own for the field's response): 26 s on 16 vCPUs (AMD EPYC).", "pydefect, finite-size charge corrections, 47 runs: 2 to 3 s each on 4 vCPUs, summing to 1.8 min.", "Our DFT code, r²SCAN single point, 8 runs (60 atoms, 1 k-point): from 20 s to 67 s (spin-polarised, charged cell) on 4 vCPUs (Intel Xeon), summing to 6.0 min.", "Its runs, timed or not, include those on the perfect crystal, and any on an element, but not those behind its hull of competing phases."]}}